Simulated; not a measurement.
{"formula": "Ir3Sn2Ge2", "space_group": "C2/m", "property": "Bader charges", "method": {"name": "r²SCAN, with Bader's analysis of the density", "program": "our DFT code", "known_error": "In our tests on over 100 crystals, our DFT code's and VASP's mean charges of an element differed by 0.01 e in the median, and by about 0.3 e at most, in perchlorates, where our DFT code's match a calculation with all the electrons."}, "notes": ["A Bader charge is not an oxidation state: in a salt it's usually smaller, and in an alloy it also counts how the atoms share the space.", "Our own script averages the atoms' charges, and gives any maximum of the density on a bond between two like atoms of a non-metal or metalloid to those atoms.", "Electrons between the atoms, as in an electride, count as an atom's unless the density has a maximum there.", "The values leave out spin–orbit coupling."], "structure": {"cell": {"a": 12.589, "b": 3.782, "c": 6.224, "beta": 118.94}, "sites": [["Ir", "2a", 0, 0, 0], ["Ir", "4i", 0.2622, 0, 0.1938], ["Sn", "4i", 0.3606, 0, 0.6842], ["Ge", "4i", 0.1014, 0, 0.7415]], "relaxed_in": "r²SCAN", "starting_structure": "a calculated one from the Alexandria database"}, "values": {"mean_charges_e": {"Ir": -0.87, "Sn": 0.87, "Ge": 0.44}, "mean_basin_volumes_Å3": {"Ir": 20.6, "Sn": 17.8, "Ge": 16.1}}, "ground_state": {"method": "r²SCAN", "program": "our DFT code", "energy_above_hull_meV_per_atom": 110, "magnetic_order": "none"}, "run_times": {"this_property": ["Our DFT code, r²SCAN single point with Bader charges (7 atoms, 784 k-points): 22 s on 16 vCPUs (Intel Xeon)."]}}